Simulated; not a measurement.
{"formula": "YOF", "space_group": "P4/nmm", "property": "point defect", "of": {"defect": "V on Y's site"}, "method": {"name": "DD-RSH-CAM supercell at one k-point, with the atoms held where r²SCAN left them after a search in PBEsol, and corrected for its size", "program": "Our DFT code for the hybrid's energies, with VASP 6.6.1 for the search and the defect's orbitals, our DFT code for the band gap and the permittivities, and pydefect 0.10.1 for the correction", "known_error": "Only four levels of V to Ni in semiconductors were checked, which were 0.5 eV from measured ones on average and up to 1.2. Those checks against measurement, and any on this hybrid's levels in the notes, took its energies from VASP, and weren't repeated with our DFT code's, which are used here."}, "notes": ["Charges from +2 to −4 were calculated, in a supercell of 60 atoms whose images lie 10.2 Å apart. There, at one mean-value k-point, away from Γ, VASP relaxed 37 defect structures with PBEsol, and then, with r²SCAN, the best at each charge that the defect held. A relaxation stops, often at its first step in the second functional, once it is predicted to gain under 4 meV more in the first or 8 meV in the second, and that gain is counted. One that runs out of steps may have up to 50 meV left. The size correction (after Kumagai and Oba) uses a static permittivity of 9.2 to 15.8 by axis.", "The remaining notes are on the crystal's structure and ground state.", "A real form can lie above another if it is made at high pressure or temperature. DFT can also misrank two forms, as r²SCAN puts rutile above anatase, and hcp Co above bcc.", "The gap in r²SCAN is typically 20 to 30% too narrow, by our tests."], "caution": "Some of these results are doubtful; see the notes after them.", "structure": {"origin_choice": 2, "cell": {"a": 3.833, "c": 5.45}, "sites": [["Y", "2c", 0.25, 0.25, 0.2113], ["O", "2a", 0.75, 0.25, 0], ["F", "2b", 0.75, 0.25, 0.5]], "relaxed_in": "r²SCAN", "starting_structure": "a calculated one from the Materials Project"}, "values": {"host_band_gap_eV": 8.4, "stable_charges": [2, 1, 0, -1, -2, -3, -4], "transition_levels": [{"charges": "+2/+1", "above_valence_band_eV": 0.92, "below_conduction_band_eV": 7.48}, {"charges": "+1/0", "above_valence_band_eV": 2.91, "below_conduction_band_eV": 5.5}, {"charges": "0/-1", "above_valence_band_eV": 5.18, "below_conduction_band_eV": 3.23}, {"charges": "-1/-2", "above_valence_band_eV": 7.39, "below_conduction_band_eV": 1.01}, {"charges": "-2/-3", "above_valence_band_eV": 7.81, "below_conduction_band_eV": 0.6}, {"charges": "-3/-4", "above_valence_band_eV": 7.91, "below_conduction_band_eV": 0.49}]}, "ground_state": {"method": "r²SCAN", "program": "our DFT code", "energy_above_hull_meV_per_atom": 17, "magnetic_order": "none"}, "notes_on_the_results": {"notes": ["VASP then ran DD-RSH-CAM on seven of the defect's structures and on the perfect cell, with the atoms held. Those are the states that were stable in r²SCAN or might become so, and the hybrid hasn't tested any other charge. The valence-band top is the perfect cell's highest level, moved by r²SCAN's step from its k-point to the true top, and the gap of 8.4 eV is DD-RSH-CAM's by our DFT code. DD-RSH-CAM's share of exact exchange falls from 100% at short range to 31% at long range, which is the inverse of the crystal's electronic permittivity, and is half way between at 0.3 Å. Our DFT code then ran each of VASP's DD-RSH-CAM supercells again, with its own PAW files, starting from VASP's spins, and sought no other spin. The hybrid's energies and forces, the potentials for its size corrections and the perfect cell's levels are all our DFT code's. VASP's runs give only the shapes and heights of the defect's orbitals, which decide whether a state counts, and the atoms' shares of the spin.", "As the Fermi level rises through the gap, the defect's charge goes from +2 to +1, then 0, then −1, then −2, then −3, then −4. (+2/+1) lies 0.92 eV above the valence-band top and 7.48 eV below the conduction-band bottom. (+1/0) lies 2.91 eV above the valence-band top and 5.50 eV below the conduction-band bottom. (0/−1) lies 5.18 eV above the valence-band top and 3.23 eV below the conduction-band bottom. (−1/−2) lies 7.39 eV above the valence-band top and 1.01 eV below the conduction-band bottom. (−2/−3) lies 7.81 eV above the valence-band top and 0.60 eV below the conduction-band bottom. (−3/−4) lies 7.91 eV above the valence-band top and 0.49 eV below the conduction-band bottom.", "At a charge of +2, it has 4 O at 1.80 Å, where Y had 4 O at 2.24 Å and 4 F at 2.48 Å, and lies 0.5 Å off the site. At a charge of +1, with one unpaired electron and 88% of the atoms' spin on one V, it has 4 O at 1.84 Å, where Y had 4 O at 2.24 Å and 4 F at 2.48 Å, and lies 0.6 Å off the site. At a charge of 0, with two unpaired electrons and 98% of the atoms' spin on one V, it has 4 O at 1.93 Å, where Y had 4 O at 2.24 Å and 4 F at 2.48 Å, and lies 0.6 Å off the site. At a charge of −1, with three unpaired electrons and 98% of the atoms' spin on one V, it has 4 O at 1.98 to 2.09 Å, where Y had 4 O at 2.24 Å and 4 F at 2.48 Å, and lies 0.6 Å off the site. At a charge of −2, with four unpaired electrons and 89% of the atoms' spin on one V, it has 4 O at 2.03 Å, where Y had 4 O at 2.24 Å and 4 F at 2.48 Å, and lies 1.1 Å off the site.", "At a charge of +2, DD-RSH-CAM leaves a force of 1.9 eV/Å, net of any in the perfect cell, on an atom, so that state might gain up to some tenths of an eV by relaxing.", "At a charge of −4 at least one starting structure didn't settle, or rearranged the whole cell, and is left out. Where V has a partly filled d or f shell, its levels are less sure, since its structures and spins are r²SCAN's, and a hybrid too can misplace such a shell.", "Places off the site weren't searched at a charge of +2, and so small an ion may lie lower at one. Only the nearest neighbours are listed, so longer bonds may be left out.", "The charge −3 is stable by only 0.05 eV, which is within this method's error, so it may not be stable at all. In the study in r²SCAN, the last electron at a charge of −3 and −4 is bound hardly more deeply, if at all, than one that traps itself in the perfect crystal, which gains perhaps 0.66 eV with its self-interaction avoided. So it may belong or pass to the host, and those charges may not be stable. In our tests on nine oxides of Zn, Cd or main-group metals, DD-RSH-CAM's gap was always wider than the measured one, by 0.7 eV on average. So this gap may be too wide, and levels may lie nearer one edge or both than is given.", "The remaining notes are on the crystal's structure and ground state.", "The crystal lies 17 meV per atom above another structure of this formula, a measured one (COD 2106385) in space group R-3m."]}, "run_times": {"this_property": ["Our DFT code, r²SCAN DFPT permittivity and Born charges with their ground state (6 atoms, 108 k-points, 108-point k-mesh for the density and further k-points of its own for the field's response): 9 s on 4 vCPUs (AMD EPYC).", "Our DFT code, RPA@r²SCAN dielectric matrix at one q-point with its ground state (6 atoms, 4 k-points, 719 empty bands, 150 eV screening cutoff): 6 s on 4 vCPUs (AMD EPYC).", "Our DFT code, DD-RSH-CAM single point (6 atoms, 64 k-points): 9 s on 16 vCPUs (AMD EPYC).", "Our DFT code, DD-RSH-CAM's screened stand-in single point with band energies (6 atoms, 64 k-points, bands at 4 k-points): 18 s on 16 vCPUs (AMD EPYC).", "Our DFT code, r²SCAN single point (6 atoms, 108 k-points): 4 s on 4 vCPUs (AMD EPYC).", "Our DFT code, HSE06 single point with band energies (6 atoms, 64 k-points, bands at 4 k-points): 15 s on 16 vCPUs (AMD EPYC).", "Our DFT code, r²SCAN single point with band energies (6 atoms, 216 k-points, bands at 4 k-points): 5 s on 4 vCPUs (AMD EPYC).", "Our DFT code, r²SCAN DFPT Γ-point phonons, permittivity and Born charges with their ground state (6 atoms, 108 k-points, 108-point k-mesh for the density and further k-points of its own for the field's response): 17 s on 4 vCPUs (AMD EPYC).", "pydefect, finite-size charge corrections, 49 runs: 2 to 3 s each on 4 vCPUs, summing to 1.9 min.", "Our DFT code, DD-RSH-CAM single point of a supercell, 8 runs (60 atoms, 1 k-point): from 4.1 min to 12 min (both of those: spin-polarised) on 4 vCPUs (Intel Xeon), summing to 54 min.", "Its runs, timed or not, include those on the perfect crystal, and the semilocal search for the defect's structures."]}}